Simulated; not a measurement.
{"series": "Fluorite oxides with 2 Y on cation sites, 2 Sc on cation sites and 2 anion vacancies, in a cell of 32 formula units, stress-free", "what_changes": "the host", "about": "These values are gathered from the members' own records, and the series may have further members that aren't given here. A pair of members is compared in the methods that have both. The methods disagree on it if two put it in opposite orders, each by more than any stated margin, and it's otherwise too close to tell if one is within that margin. Signs are counted likewise. A percentage is null where the mean size is within the margin. Agreement between methods doesn't show that they're right.", "quantities": [{"quantity": "the monoclinic (P2₁/c) phase's energy over the polar phase's, in meV per formula unit", "methods_and_checks": ["DFT, from structures that the learned potential PET-MAD proposed. Each semilocal functional has its own relaxations, and any other method is a single point on those of r²SCAN+rVV10. The nearest checks against measurements follow, for r²SCAN+rVV10. The tetragonal phase's energy over the monoclinic's at 0 K, against the heats of that change in hot HfO2 and ZrO2: 28% too high on 2 values (mark 30%); the change is 98% off. This missed our marks. Whether the dopants with which one lab found a high remanent polarisation (Y, La, Sr, Ba, Nd, Sm and Er) favour polar over monoclinic HfO2, at 6.25%, more than those with a low one (Al, Ga, In, Mg, Co and Ni): 42 of 42 pairs go the right way. This met our marks. The order within either group wasn't tested. Which way HfO2's phases move with more Y, Sr, Ba, Mg or Ce, against experiment: 5 of 6 go the right way. This met our marks. The wrong one is Mg's."], "members": [{"member": "Hf0.5Zr0.5O2", "note": "The polar phase isn't kept in LDA. Its own record lists a doubt. The cell that is listed as the polar phase is strongly distorted, and lies 42% of the way to the tetragonal phase.", "r²SCAN": -36.8, "PBEsol": -35.0, "HSE06": -49.8}, {"member": "HfO2", "r²SCAN": -51.0, "PBEsol": -49.6, "LDA": -37.5, "HSE06": -61.6}, {"member": "ZrO2", "note": "Its own record lists a doubt. Of two searches for the stress-free polar phase, before any neutral vacancy was added, the less distorted cell was kept, which lay 16% of the way to another phase or variant. The other, at 41%, was 4 meV per formula unit lower in r²SCAN+rVV10.", "r²SCAN": -41.3, "PBEsol": -42.7, "LDA": -28.5, "HSE06": -55.3}]}, {"quantity": "the tetragonal (P4₂/nmc) phase's energy over the polar phase's, in meV per formula unit", "methods_and_checks": ["DFT, from structures that the learned potential PET-MAD proposed. Each semilocal functional has its own relaxations, and any other method is a single point on those of r²SCAN+rVV10. The nearest checks against measurements follow, for r²SCAN+rVV10. The tetragonal phase's energy over the monoclinic's at 0 K, against the heats of that change in hot HfO2 and ZrO2: 28% too high on 2 values (mark 30%); the change is 98% off. This missed our marks. Whether the dopants with which one lab found a high remanent polarisation (Y, La, Sr, Ba, Nd, Sm and Er) favour polar over monoclinic HfO2, at 6.25%, more than those with a low one (Al, Ga, In, Mg, Co and Ni): 42 of 42 pairs go the right way. This met our marks. The order within either group wasn't tested. Which way HfO2's phases move with more Y, Sr, Ba, Mg or Ce, against experiment: 5 of 6 go the right way. This met our marks. The wrong one is Mg's."], "members": [{"member": "Hf0.5Zr0.5O2", "note": "The polar phase isn't kept in LDA. Its own record lists a doubt. The cell that is listed as the polar phase is strongly distorted, and lies 42% of the way to the tetragonal phase.", "r²SCAN": 1.6, "PBEsol": -3.8, "HSE06": 0.8}, {"member": "HfO2", "note": "Its own record lists a doubt. The cell that is listed as tetragonal is so only on average. It has distorted with the cell's own period, and only 43% of the Hf and Zr that could have eight bonds keep them. An undistorted tetragonal phase would lie higher.", "r²SCAN": -5.5, "PBEsol": -8.9, "LDA": -17.0, "HSE06": -8.9}, {"member": "ZrO2", "note": "Its own record lists a doubt. Of two searches for the stress-free polar phase, before any neutral vacancy was added, the less distorted cell was kept, which lay 16% of the way to another phase or variant. The other, at 41%, was 4 meV per formula unit lower in r²SCAN+rVV10.", "r²SCAN": -15.0, "PBEsol": -22.2, "LDA": -42.4, "HSE06": -15.1}]}, {"quantity": "the polar phase's gap, in eV", "methods_and_checks": ["DFT, from structures that the learned potential PET-MAD proposed. Each semilocal functional has its own relaxations, and any other method is a single point on those of r²SCAN+rVV10. The gap counts a defect's level. The nearest checks against measurements follow. The HSE06 gap, against a film of Hf0.5Zr0.5O2: 6% too high on 1 value (mark 10%). This met our marks."], "members": [{"member": "Hf0.5Zr0.5O2", "note": "The polar phase isn't kept in LDA. Its own record lists a doubt. The cell that is listed as the polar phase is strongly distorted, and lies 42% of the way to the tetragonal phase.", "r²SCAN+rVV10": 4.3, "r²SCAN": 4.26, "PBEsol": 3.83, "HSE06": 5.46}, {"member": "HfO2", "r²SCAN+rVV10": 4.06, "r²SCAN": 4.15, "PBEsol": 3.64, "LDA": 3.59, "HSE06": 5.2}, {"member": "ZrO2", "note": "Its own record lists a doubt. Of two searches for the stress-free polar phase, before any neutral vacancy was added, the less distorted cell was kept, which lay 16% of the way to another phase or variant. The other, at 41%, was 4 meV per formula unit lower in r²SCAN+rVV10.", "r²SCAN+rVV10": 3.99, "r²SCAN": 4.04, "PBEsol": 3.56, "LDA": 3.56, "HSE06": 5.1}], "agreement": {"margin": 0.03, "all methods": {"on_each_member's_sign": {"agree": 3, "disagree": 0}, "on_each_pair's_order": {"agree": 2, "disagree": 0, "too_close_to_tell": 1}}, "r²SCAN against r²SCAN+rVV10": {"on_each_member's_sign": {"agree": 3, "disagree": 0}, "on_each_pair's_order": {"agree": 3, "disagree": 0}, "mean_difference": 0.0333, "mean_absolute_difference_as_percent_of_the_mean_size": 1.5, "mean_absolute_difference_in_changes_between_members_as_percent_of_their_mean_size": 41.9}, "PBEsol against r²SCAN+rVV10": {"on_each_member's_sign": {"agree": 3, "disagree": 0}, "on_each_pair's_order": {"agree": 3, "disagree": 0}, "mean_difference": -0.44, "mean_absolute_difference_as_percent_of_the_mean_size": 10.7, "mean_absolute_difference_in_changes_between_members_as_percent_of_their_mean_size": 16.1}, "HSE06 against r²SCAN+rVV10": {"on_each_member's_sign": {"agree": 3, "disagree": 0}, "on_each_pair's_order": {"agree": 3, "disagree": 0}, "mean_difference": 1.14, "mean_absolute_difference_as_percent_of_the_mean_size": 27.6, "mean_absolute_difference_in_changes_between_members_as_percent_of_their_mean_size": 16.1}, "LDA against r²SCAN+rVV10": {"on_each_member's_sign": {"agree": 2, "disagree": 0}, "on_each_pair's_order": {"agree": 0, "disagree": 0, "too_close_to_tell": 1}, "mean_difference": -0.45, "mean_absolute_difference_as_percent_of_the_mean_size": 11.2, "mean_absolute_difference_in_changes_between_members_as_percent_of_their_mean_size": 57.1}}}, {"quantity": "the barrier to uniform reversal by the tetragonal structure, in meV per formula unit", "methods_and_checks": ["DFT, from structures that the learned potential PET-MAD proposed. Each semilocal functional has its own relaxations, and any other method is a single point on those of r²SCAN+rVV10. A barrier is its top over the starting state, so it leaves out the larger climb from any lower structure on the way. Barriers have no measured values. The nearest checks against measurements follow, for r²SCAN+rVV10. The steepest slope of a uniform reversal's energy against its polarisation, on the route where it's least, against the coercive fields along c of (111) HfO2 films with Ce, Y or Zr: 7.7 times as large on 5 values (mark 50%). This missed our marks. Films switch by nuclei and moving walls."], "members": [{"member": "Hf0.5Zr0.5O2", "note": "The polar phase isn't kept in LDA. Its own record lists a doubt. The cell that is listed as the polar phase is strongly distorted, and lies 42% of the way to the tetragonal phase. The free path reaches the same state as the route by the tetragonal structure over a lower top whose rows are also in step, so that band's barrier may be only an upper bound. The rest of the free path needn't be uniform, though.", "r²SCAN": 24.6, "PBEsol": 23.2, "HSE06": 23.1}, {"member": "HfO2", "r²SCAN+rVV10": 45.0, "r²SCAN": 47.4, "PBEsol": 41.5, "LDA": 35.9, "HSE06": 42.1}, {"member": "ZrO2", "note": "No value, as the reversed state relaxed to a structure nearer to the tetragonal phase."}]}, {"quantity": "the barrier to uniform reversal across the cation planes, in meV per formula unit", "methods_and_checks": ["DFT, from structures that the learned potential PET-MAD proposed. Each semilocal functional has its own relaxations, and any other method is a single point on those of r²SCAN+rVV10. A barrier is its top over the starting state, so it leaves out the larger climb from any lower structure on the way. Barriers have no measured values. The nearest checks against measurements follow, for r²SCAN+rVV10. The steepest slope of a uniform reversal's energy against its polarisation, on the route where it's least, against the coercive fields along c of (111) HfO2 films with Ce, Y or Zr: 7.7 times as large on 5 values (mark 50%). This missed our marks. Films switch by nuclei and moving walls."], "members": [{"member": "Hf0.5Zr0.5O2", "note": "The polar phase isn't kept in LDA. Its own record lists a doubt. The cell that is listed as the polar phase is strongly distorted, and lies 42% of the way to the tetragonal phase.", "r²SCAN": 177.5, "PBEsol": 171.3, "HSE06": 190.9}, {"member": "HfO2", "r²SCAN+rVV10": 167.0, "r²SCAN": 176.5, "PBEsol": 165.9, "LDA": 163.5, "HSE06": 193.1}, {"member": "ZrO2", "note": "Its own record lists a doubt. Of two searches for the stress-free polar phase, before any neutral vacancy was added, the less distorted cell was kept, which lay 16% of the way to another phase or variant. The other, at 41%, was 4 meV per formula unit lower in r²SCAN+rVV10.", "r²SCAN+rVV10": 141.9, "r²SCAN": 151.8, "PBEsol": 141.8, "LDA": 141.3, "HSE06": 170.0}]}, {"quantity": "the barrier on the lowest free path found, in meV per formula unit", "methods_and_checks": ["DFT, from structures that the learned potential PET-MAD proposed. Each semilocal functional has its own relaxations, and any other method is a single point on those of r²SCAN+rVV10. A barrier is its top over the starting state, so it leaves out the larger climb from any lower structure on the way. On a free path the rows of atoms needn't reverse in step, so its barrier depends on the cell's size. The main method is r²SCAN+rVV10. The other methods have only the saddle that is highest in the main one. Barriers have no measured values. The nearest checks against measurements follow, for r²SCAN+rVV10. The steepest slope of a uniform reversal's energy against its polarisation, on the route where it's least, against the coercive fields along c of (111) HfO2 films with Ce, Y or Zr: 7.7 times as large on 5 values (mark 50%). This missed our marks. Films switch by nuclei and moving walls."], "members": [{"member": "Hf0.5Zr0.5O2", "note": "The polar phase isn't kept in LDA. Its rows are in step at its top. Its own record lists a doubt. The cell that is listed as the polar phase is strongly distorted, and lies 42% of the way to the tetragonal phase.", "r²SCAN": 18.3, "PBEsol": 17.3, "HSE06": 16.8}, {"member": "HfO2", "r²SCAN+rVV10": 35.3, "r²SCAN": 36.5, "PBEsol": 32.9, "HSE06": 33.8}, {"member": "ZrO2", "note": "Not every route had a reversed state to search towards. Its own record lists a doubt. Of two searches for the stress-free polar phase, before any neutral vacancy was added, the less distorted cell was kept, which lay 16% of the way to another phase or variant. The other, at 41%, was 4 meV per formula unit lower in r²SCAN+rVV10.", "r²SCAN+rVV10": 18.4, "r²SCAN": 18.7, "PBEsol": 19.3, "LDA": 18.3, "HSE06": 18.4}]}, {"quantity": "the polarisation that reverses by the tetragonal structure, in μC/cm²", "methods_and_checks": ["DFT, from structures that the learned potential PET-MAD proposed. Each semilocal functional has its own relaxations, and any other method is a single point on those of r²SCAN+rVV10. The nearest checks against measurements follow, for r²SCAN+rVV10. The polarisation by the tetragonal route, against spontaneous ones inferred from Y-doped HfO2 films: 12% off on 3 values (mark 20%). This met our marks. That polarisation, against √3 times the remanent one of (111) HfO2 films with Ce, Y or Zr: 2.1 times as large on 5 values (mark 20%); the changes are 46% off; 2 of 2 go the right way. This missed our marks. A remanent value counts only the part of a film that is polar and switches."], "members": [{"member": "Hf0.5Zr0.5O2", "note": "The polar phase isn't kept in LDA. Its own record lists a doubt. The cell that is listed as the polar phase is strongly distorted, and lies 42% of the way to the tetragonal phase.", "r²SCAN": 36.6, "PBEsol": 36.9}, {"member": "HfO2", "r²SCAN+rVV10": 44.9, "r²SCAN": 43.7, "PBEsol": 45.4, "LDA": 46.9}, {"member": "ZrO2", "note": "No value, as the reversed state relaxed to a structure nearer to the tetragonal phase."}]}, {"quantity": "the polarisation that reverses across the cation planes, in μC/cm²", "methods_and_checks": ["DFT, from structures that the learned potential PET-MAD proposed. Each semilocal functional has its own relaxations, and any other method is a single point on those of r²SCAN+rVV10. The nearest checks against measurements follow, for r²SCAN+rVV10. The polarisation by the tetragonal route, against spontaneous ones inferred from Y-doped HfO2 films: 12% off on 3 values (mark 20%). This met our marks. That polarisation, against √3 times the remanent one of (111) HfO2 films with Ce, Y or Zr: 2.1 times as large on 5 values (mark 20%); the changes are 46% off; 2 of 2 go the right way. This missed our marks. A remanent value counts only the part of a film that is polar and switches."], "members": [{"member": "Hf0.5Zr0.5O2", "note": "The polar phase isn't kept in LDA. Its own record lists a doubt. The cell that is listed as the polar phase is strongly distorted, and lies 42% of the way to the tetragonal phase.", "r²SCAN": 76.2, "PBEsol": 77.1}, {"member": "HfO2", "r²SCAN+rVV10": 69.7, "r²SCAN": 70.3, "PBEsol": 69.4, "LDA": 69.8}, {"member": "ZrO2", "note": "Its own record lists a doubt. Of two searches for the stress-free polar phase, before any neutral vacancy was added, the less distorted cell was kept, which lay 16% of the way to another phase or variant. The other, at 41%, was 4 meV per formula unit lower in r²SCAN+rVV10.", "r²SCAN+rVV10": 70.4, "r²SCAN": 71.0, "PBEsol": 70.1, "LDA": 72.2}]}]}